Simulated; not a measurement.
{"formula": "SbSeF", "space_group": "P3m1", "property": "point defect", "of": {"defect": "F vacancy"}, "method": {"name": "r²SCAN+rVV10 supercell at one k-point, searched from several starting structures in PBEsol, corrected for its size, and set against HSE06's band edges", "program": "VASP 6.6.1, with our DFT code for the band edges and the permittivity, and pydefect 0.10.1 for the correction", "known_error": "Seven anion vacancies' levels were 0.6 eV from measured ones on average; formation energies were 0.5 eV off for Schottky and Frenkel pairs, nearly all in halides, and a like calculation of neutral oxygen vacancies was 0.8 eV off."}, "notes": ["Charges from +1 to −1 were calculated, in a supercell of 54 atoms whose images lie 11.6 Å apart. There, at one mean-value k-point, away from Γ, VASP relaxed seven defect structures with PBEsol, and then, with r²SCAN+rVV10, the best at each charge that the defect held. A relaxation stops, often at its first step in the second functional, once it is predicted to gain under 4 meV more in the first or 8 meV in the second, and that gain is counted. One that runs out of steps may have up to 50 meV left. The size correction (after Kumagai and Oba) uses a static permittivity taken as 9 to over 200 by axis. In our DFT code's perturbation theory with r²SCAN a polar vibration is imaginary, at 31i cm⁻¹, so the crystal has no static permittivity of its own, and that vibration is taken as real and very soft.", "The remaining notes are on the crystal's structure and ground state.", "With spin–orbit coupling a gap in r²SCAN+rVV10 is usually too narrow, so it needn't be nearer the real one than the gap without."], "caution": "Some of these results are doubtful; see the notes after them.", "values": {"host_band_gap_eV": 1.21, "stable_charges": [1, 0], "transition_levels": [{"charges": "+1/0", "above_valence_band_eV": 1.21, "below_conduction_band_eV": 0.0, "kind": "shallow donor"}], "formation_energy_with_fermi_level_at_valence_band_top_eV": {"+1": -1.11, "0": 0.09, "-1": 1.56}, "formation_energy_with_fermi_level_in_mid_gap_eV": -0.51, "growth_for_these_energies": {"favours_the_defect": "most", "chemical_potentials_from_elements_at_0_K_eV": {"F": -3.35}, "in_equilibrium_with": ["the phases into which the crystal would decompose, in its place", "elemental Sb", "solid SbF₃ from the Materials Project"]}, "opposite_growth": {"chemical_potentials_from_elements_at_0_K_eV": {"F": -3.11}, "in_equilibrium_with": ["the phases into which the crystal would decompose, in its place", "elemental Se", "solid SbF₃ from the Materials Project", "solid Sb₂Se₃ from the Materials Project"], "adds_to_formation_energy_eV": 0.24}}, "structure": {"cell": {"a": 3.95, "c": 4.698}, "sites": [["Sb", "1a", 0, 0, 0], ["Se", "1b", "1/3", "2/3", 0.3323], ["F", "1c", "2/3", "1/3", 0.8361]], "relaxed_in": "r²SCAN+rVV10", "starting_structure": "a calculated one from the Alexandria database"}, "ground_state": {"method": "r²SCAN+rVV10", "program": "our DFT code", "energy_above_hull_meV_per_atom": 105, "magnetic_order": "none"}, "notes_on_the_results": {"notes": ["The perfect crystal gains by a distortion that a defect or a carrier set off in another calculation, so it is probably unstable at 0 K, and these numbers are for the undistorted form.", "Aligned by the mean electrostatic potential, HSE06's valence-band top lies 0.18 eV below r²SCAN+rVV10's, and its conduction-band bottom 0.14 eV above r²SCAN+rVV10's, whose gap is 0.89 eV with the supercell's settings. These values leave out spin–orbit coupling, which narrows the ground state's gap by 0.11 eV. Unless it is said below, a deep level stays put while those edges move, so its depth changes by that edge's shift.", "The level (+1/0) is shallow: no deeper state of its electron was found by a search that began in PBEsol, and a hydrogen-like model with a calculated band mass of 0.23 free-electron masses binds it by under 0.01 eV. No negative state was found to be stable in the gap (though the crossing (+1/−1) lies only 0.13 eV inside the conduction band).", "At a charge of +1, its 3 nearest Sb (at first 2.41 Å away) move by up to 0.2 Å outwards.", "At a charge of −1 it or the atoms near it can rearrange, but the best such structure that was found misses being stable by 0.26 eV where it comes nearest: its 3 nearest Sb (at first 2.41 Å away) move by up to 0.4 Å inwards.", "These energies put the crystal 105 meV per atom above its competing phases of other formulas, so it is taken as level with them, which narrows the chemical potentials' range or fixes them.", "F₂ is taken as no richer than at 1000 K and 1 bar, and all else is at 0 K. With the Fermi level less than 1.11 eV above the valence-band top its energy is below zero, so it would form until it had pushed the Fermi level back. No growth is in equilibrium with so unstable a crystal. Its own atoms' chemical potentials are on average 0.11 eV higher than those that are used, and one element's may be many times that, which would shift the formation energies, but not the levels.", "The remaining notes are on the crystal's structure and ground state.", "At its size, the gap in r²SCAN+rVV10 is typically 20 to 40% too narrow, by our tests, and can be under half the real one."]}, "run_times": {"this_property": ["Our DFT code, r²SCAN single point, 2 runs (3 atoms): 4 s (144 k-points) and 6 s (800 k-points) on 4 vCPUs (AMD EPYC).", "Our DFT code, r²SCAN single point with band energies, 4 runs (3 atoms): from 5 s (448 k-points, bands at 3 k-points) to 11 s (288 k-points, bands at 4 k-points) on 4 vCPUs, summing to 31 s.", "Our DFT code, HSE06 single point with band energies (3 atoms, 288 k-points, bands at 1 k-point): 64 s on 16 vCPUs (Intel Xeon).", "Our DFT code, r²SCAN DFPT Γ-point phonons, permittivity and Born charges with their ground state (3 atoms, 448 k-points, 1,210-point k-mesh for the density and further k-points of its own for the field's response): 81 s on 4 vCPUs (Intel Xeon).", "Our DFT code, r²SCAN DFPT Γ-point phonons with their ground state (3 atoms, 1,764 k-points): 12 s on 16 vCPUs (AMD EPYC).", "pydefect, finite-size charge corrections, 14 runs: 2 to 4 s each on 4 vCPUs (AMD EPYC), summing to 43 s.", "Its runs, timed or not, include those on the perfect crystal, and any on an element, but not those behind its hull of competing phases."]}}